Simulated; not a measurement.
{"formula": "Ba2Cu2Cd2S5", "space_group": "C2/m", "property": "point defect", "of": {"defect": "N on S's site", "site": ["S", "4i", 0.1285, 0, 0.4409]}, "method": {"name": "DD-RSH-CAM supercell at one k-point, with the atoms held where r²SCAN left them after a search in PBEsol, and corrected for its size", "program": "VASP 6.6.1, with our DFT code for the band gap and the permittivities, our DFT code for the step to the valence-band top, and pydefect 0.10.1 for the correction", "known_error": "Four deep acceptors' levels were 0.4 to 1.2 eV deeper than measured. Any check of this hybrid's levels against measurement, here or in the notes, used r²SCAN's step from the supercell's highest filled level to the valence-band top. None was repeated with the hybrid's own step, which is used here. That step is calculated in our DFT code, and is taken to be the same in VASP."}, "notes": ["Charges from +1 to −1 were calculated, in a supercell of 55 atoms whose images lie 10.1 Å apart. There, at one mean-value k-point, away from Γ, VASP relaxed twelve defect structures with PBEsol, and then, with r²SCAN, the best at each charge that the defect held. A relaxation stops, often at its first step in the second functional, once it is predicted to gain under 4 meV more in the first or 8 meV in the second, and that gain is counted. One that runs out of steps may have up to 50 meV left. The size correction (after Kumagai and Oba) uses a static permittivity of 11.6 to 19.9 by axis. Of three sites it is on the one that is lowest at a charge of −1, by 0.25 and 0.60 eV in PBEsol. Its other charges were started only there, and on another site its levels may differ.", "Only the nearest neighbours are listed, so longer bonds may be left out.", "The remaining notes are on the crystal's structure and ground state.", "r²SCAN puts Cu's and Ag's filled d levels too high, so such a compound's gap is typically 0.6 to 1.1 eV too narrow, and can close."], "caution": "Some of these results are doubtful; see the notes after them.", "structure": {"cell": {"a": 14.717, "b": 4.102, "c": 9.204, "beta": 113.58}, "sites": [["Ba", "4i", 0.3298, 0, 0.8038], ["Cu", "4i", 0.3759, 0, 0.4533], ["Cd", "4i", 0.0503, 0, 0.7572], ["S", "2a", 0, 0, 0], ["S", "4i", 0.1285, 0, 0.4409], ["S", "4i", 0.3369, 0, 0.1852]], "relaxed_in": "r²SCAN", "starting_structure": "a calculated one from the Open Quantum Materials Database"}, "values": {"host_band_gap_eV": 2.76, "stable_charges": null, "transition_levels": [{"charges": "0/-1", "above_valence_band_eV": 1.41, "below_conduction_band_eV": 1.35}]}, "ground_state": {"method": "r²SCAN", "program": "our DFT code", "energy_above_hull_meV_per_atom": 9, "magnetic_order": "none"}, "notes_on_the_results": {"notes": ["VASP then ran DD-RSH-CAM on four of the defect's structures and on the perfect cell, with the atoms held. Those are the states that were stable in r²SCAN or might become so, and the hybrid hasn't tested any other charge. The valence-band top is the perfect cell's highest level, moved by DD-RSH-CAM's own step from its k-point to the true top, and the gap of 2.8 eV is DD-RSH-CAM's by our DFT code. The step from the perfect cell's highest filled level to the valence-band top is 0.33 eV, by two DD-RSH-CAM runs in our DFT code on r²SCAN's structures: the perfect supercell at its one k-point, and the crystal's own cell on a k-mesh. Having only one k-point shifts that level, usually downwards through the exact exchange, and counting the step from it cancels that error. DD-RSH-CAM's share of exact exchange falls from 100% at short range to 16% at long range, which is the inverse of the crystal's electronic permittivity, and is half way between at 0.4 Å. In our tests DD-RSH-CAM gives Cu₂O its measured gap, but makes those of CuCl, CuBr and CuI 0.5 to 0.8 eV too wide.", "The level (0/−1) lies 1.41 eV above the valence-band top and 1.35 eV below the conduction-band bottom. It isn't known whether the defect can turn positive.", "At a charge of −1, it has 2 Cu at 1.87 Å, 1 Cd at 2.20 Å and 2 Ba at 2.81 Å, where S had 2 Cu at 2.28 Å, 1 Cd at 2.53 Å and 2 Ba at 3.28 Å, and lies 0.3 Å off the site, and 2 Cu atoms have moved 0.8 Å towards the defect's site. At a charge of 0, with one unpaired electron and 79% of the atoms' spin on one Cu, it has 2 Cu at 1.83 to 1.90 Å, 1 Cd at 2.23 Å and 2 Ba at 2.80 to 2.93 Å, where S had 2 Cu at 2.28 Å, 1 Cd at 2.53 Å and 2 Ba at 3.28 Å, and lies 0.5 Å off the site, and one Cu atom has moved 1.2 Å towards the defect's site.", "At a charge of 0, DD-RSH-CAM leaves a force of 0.7 eV/Å, net of any in the perfect cell, on an atom, so that state might gain up to some tenths of an eV by relaxing.", "With two or more holes, this defect may have a lower structure than the search found, since the atoms around it can then bond or move in more ways than were tried. So the values that this is likeliest to change aren't given, and the others are for the structures that were found."]}, "run_times": {"this_property": ["Our DFT code, r²SCAN DFPT permittivity and Born charges with their ground state (11 atoms, 108 k-points, further k-points of its own for the field's response): 46 s on 16 vCPUs (AMD EPYC).", "Our DFT code, RPA@r²SCAN dielectric matrix at one q-point with its ground state (11 atoms, 3 k-points, 1,062 empty bands, 150 eV screening cutoff): 28 s on 16 vCPUs (Intel Xeon).", "Our DFT code, DD-RSH-CAM single point (11 atoms, 60 k-points): 1.9 min on 16 vCPUs (Intel Xeon).", "Our DFT code, DD-RSH-CAM's screened stand-in single point with band energies (11 atoms, 60 k-points, bands at 5 k-points): 4.4 min on 16 vCPUs (Intel Xeon).", "Our DFT code, r²SCAN single point (11 atoms, 36 k-points): 12 s on 4 vCPUs (Intel Xeon).", "Our DFT code, HSE06 single point with band energies (11 atoms, 60 k-points, bands at 5 k-points): 3.1 min on 16 vCPUs (Intel Xeon).", "Our DFT code, r²SCAN single point with band energies (11 atoms, 108 k-points, bands at 4 k-points): 21 s on 4 vCPUs (Intel Xeon).", "Our DFT code, r²SCAN DFPT Γ-point phonons, permittivity and Born charges with their ground state (11 atoms, 108 k-points, further k-points of its own for the field's response): 80 s on 16 vCPUs (AMD EPYC).", "pydefect, finite-size charge corrections, 17 runs: 2 to 5 s each on 4 vCPUs, summing to 42 s.", "Our DFT code, DD-RSH-CAM single point of the perfect supercell for the step to the valence-band top (55 atoms, 1 k-point): 62 s on 16 vCPUs (Intel Xeon).", "Our DFT code, DD-RSH-CAM single point with band edges for the step to the valence-band top (11 atoms, 84 k-points): 62 s on 16 vCPUs (Intel Xeon).", "Its runs, timed or not, include those on the perfect crystal, and the semilocal search for the defect's structures."]}}